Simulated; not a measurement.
{"material": "Hf0.5Zr0.5O2 with Al on 6.25% of the cation sites and W on 3.12% of the cation sites, stress-free", "wanted": "its permittivity, stiffness and piezoelectric constants", "series": ["Fluorite oxides with 2 Al on cation sites and 1 W on cation sites, in a cell of 32 formula units, stress-free: the host changes", "Hf0.5Zr0.5O2 with 2 X on cation sites and 1 W on cation sites, in a cell of 32 formula units, stress-free: the element X changes", "Hf0.5Zr0.5O2 with 2n Al on cation sites and n W on cation sites, in a cell of 32 formula units, stress-free: the number n changes"], "method": "Plane-wave PAW DFT in our DFT code, at 0 K, in a neutral periodic cell of 32 formula units, Zr15Hf14Al2WO64, with a smooth cutoff centred at 570 eV (510 in HSE06). Structures were searched with the learned potential PET-MAD, and relaxed on the forces of r²SCAN+rVV10. The cations are in one fixed quasi-random arrangement. The search for the tetragonal phase leans against forms in which Hf and Zr lose their eighth bond, so such a form can lie lower. The cell's edges are relaxed and its angles held, but for the monoclinic one. Values in r²SCAN, PBEsol, LDA and HSE06 are each relaxed again in that functional, on its own lattice. Gaps are between the last filled and the first empty level on four k-points that include Γ, after a search for lower electronic states. Optical permittivities and Born charges are by perturbation theory, on k-points that our DFT code refines. The ions' harmonic response, the stiffness and the Berry phases are by finite differences on the k-point (¼, ¼, ¼), and in HSE06 on those four points.", "definitions": "Permittivities are relative and at fixed strain, stiffnesses are at fixed field, and piezoelectric constants are the proper ones. All are those of one domain, with no part from moving walls, hopping defects or a change of phase. Axes 1, 2 and 3 are x, y and z, which lie along or near each cell's a, b and c. In the polar phase a is the long axis, and c points along the polarisation as counted from the fluorite structure. The tetragonal phase has a cell like the fluorite's, and its fourfold axis is that of its largest shift, which is usually a. d33f is along c, with the plane across it clamped. A mean is a third of the trace. The effective polar frequency is that at which one vibration with all the Born charges' strength would give the ions' part of the permittivity. The shifts are means along axis 3, for a field or a strain along it, and linearity is tested only there. Coordinations are Hoppe's effective ones.", "known_errors": ["Mean errors of r²SCAN+rVV10 against measurements at room temperature, with marks that were set beforehand: monoclinic and polar fluorites' static permittivity, 17% on 4 values (mark 25%); bulk yttria-stabilised zirconia's static permittivity, 21% on 4 values (mark 20%) and 44% on 1 change with doping, which misses; doped tetragonal and cubic films' static permittivity, 41% on 6 values (mark 25%), which misses; yttria-stabilised zirconia's optical permittivity, 9% on 1 value (mark 10%).", "For HfO2 and its alloys alone, the sizes were off by these amounts: static permittivity −31 to +145% (8 values).", "For ZrO2 and its alloys alone, the sizes were off by these amounts: static permittivity −11 to +27% (6 values); optical permittivity +9% (1 value).", "Laboratories differ by up to about half on these permittivities. Stiffnesses, piezoelectric constants, strained films and uncompensated vacancies weren't checked against measurements.", "Against denser k-meshes, in one or two doped cells, the semilocal permittivities, stiffnesses and e33 moved by 0.2% at most, and the shears' e by under 2%, but the one k-point splits tetragonal HfO2's two equal principal values by up to 6%.", "In 16 polar cells VASP, along our DFT code's patterns of shifts, differed on average by 2.9% in the ions' part of ε33, 3.7% in e33 and 0.6% in C33.", "In 3 doped hafnias, the standard deviation between two or three quasi-random arrangements was 0 to 2% in the monoclinic phase's mean static permittivity, 1 to 5% in the polar one's, 18 to 39% in the tetragonal one's and 7 to 43% in e33.", "In 5 doped zirconias, the standard deviation between two or three quasi-random arrangements was 0 to 1% in the monoclinic phase's mean static permittivity, 1 to 10% in the polar one's, 2 to 7% in the tetragonal one's and 3 to 32% in e33."], "doubts": ["Some of these results are doubtful; see the notes after them."], "phases": {"polar orthorhombic (Pca2₁)": {"mean_static_permittivity": {"r²SCAN+rVV10": 24.5, "r²SCAN": 26.2, "PBEsol": 25.5, "LDA": 23.6, "HSE06": 25.7}, "static_permittivity_11_22_33": {"r²SCAN+rVV10": [19.8, 26.6, 27.0], "r²SCAN": [20.1, 29.0, 29.7], "PBEsol": [20.9, 28.2, 27.5], "LDA": [19.8, 25.9, 25.1], "HSE06": [19.6, 28.2, 29.2]}, "mean_optical_permittivity": {"r²SCAN+rVV10": 4.89, "r²SCAN": 4.82, "PBEsol": 5.33, "LDA": 5.34, "HSE06": 4.5}, "e33_C_per_m2": {"r²SCAN+rVV10": -1.95, "r²SCAN": -2.01, "PBEsol": -1.78, "LDA": -1.82, "HSE06": -2.04}, "e31_C_per_m2": {"r²SCAN+rVV10": -2.75, "r²SCAN": -3.08, "PBEsol": -2.47, "LDA": -1.88, "HSE06": -3.23}, "e32_C_per_m2": {"r²SCAN+rVV10": -2.04, "r²SCAN": -1.92, "PBEsol": -1.87, "LDA": -1.73, "HSE06": -1.87}, "e15_C_per_m2": {"r²SCAN+rVV10": -0.46, "r²SCAN": -0.55, "PBEsol": -0.43, "LDA": -0.3, "HSE06": -0.61}, "e24_C_per_m2": {"r²SCAN+rVV10": 0.73, "r²SCAN": 0.76, "PBEsol": 0.78, "LDA": 0.8, "HSE06": 0.63}, "d33_pm_per_V": {"r²SCAN+rVV10": -2.8, "r²SCAN": -3.2, "PBEsol": -2.6, "LDA": -3.0, "HSE06": -3.5}, "d31_pm_per_V": {"r²SCAN+rVV10": -7.2, "r²SCAN": -10.8, "PBEsol": -6.3, "LDA": -3.3, "HSE06": -12.7}, "d32_pm_per_V": {"r²SCAN+rVV10": -2.3, "r²SCAN": -1.3, "PBEsol": -2.2, "LDA": -2.2, "HSE06": -0.7}, "d15_pm_per_V": {"r²SCAN+rVV10": -6.1, "r²SCAN": -10.8, "PBEsol": -5.9, "LDA": -3.5, "HSE06": -13.9}, "d24_pm_per_V": {"r²SCAN+rVV10": 8.7, "r²SCAN": 9.5, "PBEsol": 9.9, "LDA": 9.5, "HSE06": 7.5}, "d33f_pm_per_V": {"r²SCAN+rVV10": -5.19, "r²SCAN": -5.5, "PBEsol": -4.88, "LDA": -4.75, "HSE06": -5.54}, "C11_C22_C33_GPa": {"r²SCAN+rVV10": [316, 383, 382], "r²SCAN": [261, 376, 375], "PBEsol": [315, 370, 368], "LDA": [370, 392, 383], "HSE06": [241, 383, 378]}, "C23_C13_C12_GPa": {"r²SCAN+rVV10": [124, 87, 116], "r²SCAN": [123, 68, 102], "PBEsol": [123, 93, 120], "LDA": [133, 115, 145], "HSE06": [123, 58, 97]}, "C44_C55_C66_GPa": {"r²SCAN+rVV10": [86, 76, 117], "r²SCAN": [79, 52, 100], "PBEsol": [80, 73, 111], "LDA": [85, 85, 122], "HSE06": [81, 45, 97]}, "Hill_bulk_and_shear_moduli_GPa": {"r²SCAN+rVV10": [191, 103], "r²SCAN": [172, 89], "PBEsol": [190, 98], "LDA": [214, 107], "HSE06": [166, 86]}, "gap_eV": {"r²SCAN+rVV10": 2.96, "r²SCAN": 3.03, "PBEsol": 2.61, "LDA": 2.59, "HSE06": 4.24}, "lattice_constants_A": {"r²SCAN+rVV10": [5.258, 5.004, 5.043], "r²SCAN": [5.303, 5.018, 5.064], "PBEsol": [5.248, 5.001, 5.037], "LDA": [5.196, 4.963, 4.994], "HSE06": [5.299, 5.011, 5.059]}, "what_explains_them_in_r²SCAN+rVV10": {"volume_per_cation_site_A3": 33.17, "density_g_per_cm3": 8.023, "by_element": {"Al": {"coordination": 5.7, "bond_A": 1.962, "bader_charge_e": 2.6, "mean_born_charge_e": 3.45, "shift_against_O_pm_per_MV_per_cm": 0.49, "shift_against_O_pm_per_percent_of_strain": -0.5}, "Hf": {"coordination": 6.6, "bond_A": 2.123, "bader_charge_e": 2.73, "mean_born_charge_e": 5.24, "shift_against_O_pm_per_MV_per_cm": 0.91, "shift_against_O_pm_per_percent_of_strain": -1.26}, "Zr": {"coordination": 6.6, "bond_A": 2.138, "bader_charge_e": 2.69, "mean_born_charge_e": 5.31, "shift_against_O_pm_per_MV_per_cm": 0.92, "shift_against_O_pm_per_percent_of_strain": -1.34}, "W": {"coordination": 5.8, "bond_A": 1.937, "bader_charge_e": 3.14, "mean_born_charge_e": 6.75, "shift_against_O_pm_per_MV_per_cm": 1.13, "shift_against_O_pm_per_percent_of_strain": -1.91}, "O": {"coordination": 3.3, "bond_A": 2.109, "bader_charge_e": -1.36, "mean_born_charge_e": -2.6}}, "largest_shear_stress_that_the_held_shape_leaves_GPa": 1.6, "anions'_mean_polar_shift_A": 0.253, "effective_polar_frequency_per_cm": 298, "ions'_part_of_the_permittivity_33": {"linear": 22.2, "between fields of ±1 MV/cm": 22.2}, "with_the_ions_clamped": {"e33_C_per_m2": 0.6, "C33_GPa": 448}, "ions'_part_of_e33_C_per_m2": {"linear": -2.55, "between strains of ±0.5%": -2.56}}}, "tetragonal (P4₂/nmc)": {"mean_static_permittivity": {"r²SCAN+rVV10": 45.2, "r²SCAN": 61.6, "PBEsol": 55.5, "LDA": 41.5}, "static_permittivity's_principal_values": {"r²SCAN+rVV10": [18.7, 44.9, 71.9], "r²SCAN": [19.1, 52.9, 112.8], "PBEsol": [20.1, 55.1, 91.3], "LDA": [20.1, 43.0, 61.3]}, "mean_optical_permittivity": {"r²SCAN+rVV10": 4.84, "r²SCAN": 4.81, "PBEsol": 5.28, "LDA": 5.3}, "gap_eV": {"r²SCAN+rVV10": 3.39, "r²SCAN": 3.42, "PBEsol": 3.03, "LDA": 2.94}, "lattice_constants_A": {"r²SCAN+rVV10": [5.233, 5.049, 5.052], "r²SCAN": [5.264, 5.06, 5.064], "PBEsol": [5.219, 5.045, 5.047], "LDA": [5.149, 5.005, 5.01]}, "share_of_Hf_and_Zr_with_eight_bonds_of_those_that_vacancies_allow": {"r²SCAN+rVV10": 0.52, "r²SCAN": 0.48, "PBEsol": 0.52, "LDA": 0.62}, "no_value": {"r²SCAN+rVV10": "It's unstable against some strain, so nothing that rests on its stiffness is given.", "HSE06": "It distorted past our own limits for counting it as that phase. It ended 0.31 Å rms from the pure tetragonal phase, with 0 atoms over 0.7 Å from its sites, and 36% of the way to the polar phase."}, "what_explains_them_in_r²SCAN+rVV10": {"volume_per_cation_site_A3": 33.37, "density_g_per_cm3": 7.975, "by_element": {"Al": {"coordination": 4.0, "bond_A": 1.807, "bader_charge_e": 2.59, "mean_born_charge_e": 3.25, "shift_against_O_pm_per_MV_per_cm": 1.58}, "Hf": {"coordination": 6.4, "bond_A": 2.124, "bader_charge_e": 2.74, "mean_born_charge_e": 5.26, "shift_against_O_pm_per_MV_per_cm": 2.13}, "Zr": {"coordination": 6.4, "bond_A": 2.133, "bader_charge_e": 2.69, "mean_born_charge_e": 5.34, "shift_against_O_pm_per_MV_per_cm": 1.84}, "W": {"coordination": 5.3, "bond_A": 1.89, "bader_charge_e": 3.15, "mean_born_charge_e": 6.87, "shift_against_O_pm_per_MV_per_cm": -0.22}, "O": {"coordination": 3.0, "bond_A": 2.089, "bader_charge_e": -1.36, "mean_born_charge_e": -2.61}}, "largest_shear_stress_that_the_held_shape_leaves_GPa": 1.0, "anions'_mean_tetragonal_shift_along_a_b_c_A": [0.34, 0.03, 0.05], "effective_polar_frequency_per_cm": 207, "ions'_part_of_the_permittivity_33": {"linear": 40.3, "between fields of ±1 MV/cm": 43.8}}}, "monoclinic (P2₁/c)": {"mean_static_permittivity": {"r²SCAN+rVV10": 19.0, "r²SCAN": 19.3, "PBEsol": 19.9, "LDA": 18.9, "HSE06": 18.7}, "static_permittivity's_principal_values": {"r²SCAN+rVV10": [15.6, 19.7, 21.6], "r²SCAN": [15.9, 20.0, 22.1], "PBEsol": [16.4, 20.6, 22.6], "LDA": [15.6, 19.7, 21.5], "HSE06": [15.7, 19.2, 21.2]}, "mean_optical_permittivity": {"r²SCAN+rVV10": 4.73, "r²SCAN": 4.69, "PBEsol": 5.14, "LDA": 5.16, "HSE06": 4.38}, "Hill_bulk_and_shear_moduli_GPa": {"r²SCAN+rVV10": [192, 89]}, "gap_eV": {"r²SCAN+rVV10": 2.83, "r²SCAN": 2.88, "PBEsol": 2.46, "LDA": 2.43, "HSE06": 4.06}, "lattice_constants_A": {"r²SCAN+rVV10": [5.301, 5.091, 5.147], "r²SCAN": [5.329, 5.11, 5.146], "PBEsol": [5.291, 5.088, 5.145], "LDA": [5.232, 5.043, 5.115], "HSE06": [5.322, 5.11, 5.134]}, "what_explains_them_in_r²SCAN+rVV10": {"angles_deg": [90.0, 90.0, 98.9], "volume_per_cation_site_A3": 34.3, "density_g_per_cm3": 7.759, "by_element": {"Al": {"coordination": 5.3, "bond_A": 1.94, "bader_charge_e": 2.6, "mean_born_charge_e": 3.48, "shift_against_O_pm_per_MV_per_cm": 0.69}, "Hf": {"coordination": 6.6, "bond_A": 2.124, "bader_charge_e": 2.72, "mean_born_charge_e": 5.18, "shift_against_O_pm_per_MV_per_cm": 0.55}, "Zr": {"coordination": 6.5, "bond_A": 2.128, "bader_charge_e": 2.68, "mean_born_charge_e": 5.24, "shift_against_O_pm_per_MV_per_cm": 0.55}, "W": {"coordination": 6.0, "bond_A": 1.95, "bader_charge_e": 3.13, "mean_born_charge_e": 6.61, "shift_against_O_pm_per_MV_per_cm": 0.5}, "O": {"coordination": 3.3, "bond_A": 2.108, "bader_charge_e": -1.35, "mean_born_charge_e": -2.57}}, "largest_shear_stress_that_the_held_shape_leaves_GPa": 1.0, "effective_polar_frequency_per_cm": 345, "ions'_part_of_the_permittivity_33": {"linear": 14.9, "between fields of ±1 MV/cm": 14.9}}}}, "changes": {"from": "Hf0.5Zr0.5O2, stress-free", "the polar phase's mean static permittivity": {"r²SCAN+rVV10": 1.6, "r²SCAN": 2.6, "PBEsol": 1.3, "LDA": 0.9, "HSE06": 3.0, "methods_agree_on_the_sign": "yes"}, "the polar phase's e33, in C/m²": {"r²SCAN+rVV10": -0.43, "r²SCAN": -0.64, "PBEsol": -0.34, "LDA": -0.21, "HSE06": -0.69, "methods_agree_on_the_sign": "yes"}, "the polar phase's d33 with its plane clamped, in pm/V": {"r²SCAN+rVV10": -1.31, "r²SCAN": -2.02, "PBEsol": -1.06, "LDA": -0.59, "HSE06": -2.22, "methods_agree_on_the_sign": "yes"}, "the tetragonal phase's mean static permittivity": {"r²SCAN+rVV10": -15.0, "r²SCAN": -15.7, "PBEsol": -7.9, "LDA": -4.7, "methods_agree_on_the_sign": "yes"}, "the monoclinic phase's mean static permittivity": {"r²SCAN+rVV10": 0.5, "r²SCAN": 0.5, "PBEsol": 0.5, "LDA": 0.4, "HSE06": 0.6, "methods_agree_on_the_sign": "yes"}}, "r²SCAN+rVV10_structure_of_the_polar_phase": {"cell_A": [[10.516, 0.0, 0.0], [0.0, 10.008, 0.0], [0.0, 0.0, 10.086]], "fractional_positions": {"Al": "0.9709 0.0040 0.9867; 0.4673 0.5050 0.4851", "Hf": "0.9822 0.9872 0.5045; 0.0169 0.7641 0.2496; 0.9923 0.4915 0.4972; 0.0200 0.2522 0.7466; 0.7299 0.7526 0.4993; 0.7379 0.2587 0.4996; 0.5108 0.7501 0.7396; 0.5160 0.7568 0.2506; 0.4822 0.4906 0.0054; 0.5164 0.2627 0.7503; 0.2696 0.9892 0.2490; 0.2352 0.7605 0.0023; 0.2321 0.7585 0.5020; 0.2317 0.2513 0.9997", "Zr": "0.0165 0.7641 0.7584; 0.9874 0.4895 0.0018; 0.0159 0.2486 0.2437; 0.7631 0.9900 0.7519; 0.7702 0.9929 0.2490; 0.7402 0.7606 0.0063; 0.7655 0.4921 0.2553; 0.7299 0.2550 0.0068; 0.4896 0.9914 0.9967; 0.4854 0.9925 0.5020; 0.5140 0.2668 0.2621; 0.2647 0.9905 0.7563; 0.2719 0.4923 0.7456; 0.2627 0.4927 0.2502; 0.2394 0.2561 0.4963", "W": "0.7720 0.4894 0.7508", "O": "0.8633 0.8565 0.8751; 0.8816 0.8503 0.6251; 0.8649 0.8537 0.3753; 0.8971 0.8658 0.1198; 0.9290 0.5841 0.8148; 0.8136 0.5828 0.5849; 0.9315 0.5942 0.3278; 0.8197 0.5911 0.0736; 0.8541 0.3621 0.8674; 0.8964 0.3616 0.6271; 0.8656 0.3565 0.3765; 0.8838 0.3540 0.1221; 0.9321 0.0919 0.8254; 0.8182 0.0914 0.5760; 0.9331 0.0898 0.3290; 0.8228 0.0899 0.0678; 0.6138 0.8763 0.8713; 0.6336 0.8858 0.6237; 0.6161 0.8936 0.3753; 0.6406 0.8934 0.1246; 0.6903 0.6388 0.8113; 0.5640 0.6449 0.5644; 0.6853 0.6622 0.3189; 0.5706 0.6571 0.0708; 0.6175 0.3994 0.8796; 0.6655 0.3816 0.6491; 0.6079 0.4015 0.3988; 0.6313 0.3954 0.1341; 0.6777 0.1533 0.8308; 0.5710 0.1598 0.5742; 0.6860 0.1652 0.3212; 0.5676 0.1586 0.0783; 0.3635 0.8538 0.8745; 0.3826 0.8541 0.6254; 0.3654 0.8543 0.3751; 0.3941 0.8567 0.1237; 0.4348 0.5913 0.8274; 0.3213 0.5930 0.5668; 0.4339 0.5906 0.3209; 0.3177 0.5912 0.0728; 0.3659 0.3526 0.8745; 0.4081 0.3733 0.6209; 0.3641 0.3649 0.3785; 0.3826 0.3523 0.1264; 0.4355 0.0901 0.8183; 0.3187 0.0914 0.5751; 0.4337 0.0943 0.3266; 0.3191 0.0861 0.0679; 0.1057 0.9010 0.8933; 0.1317 0.8933 0.6330; 0.1150 0.8961 0.3819; 0.1515 0.8754 0.1412; 0.1816 0.6604 0.8223; 0.0672 0.6578 0.5760; 0.1793 0.6566 0.3284; 0.0679 0.6536 0.0738; 0.1115 0.3905 0.8721; 0.1446 0.3902 0.6213; 0.1129 0.3900 0.3714; 0.1341 0.3868 0.1217; 0.1863 0.1617 0.8178; 0.0682 0.1561 0.5708; 0.1862 0.1586 0.3169; 0.0662 0.1418 0.0659"}}, "notes_on_the_results": {"doubts": ["The polar phase's softest strain has a modulus of 76 GPa in r²SCAN+rVV10, 52 GPa in r²SCAN, 72 GPa in PBEsol, 83 GPa in LDA and 44 GPa in HSE06, so the constants d that involve it are uncertain.", "In every method the tetragonal cell has distorted with the cell's own period, and only 48 to 62% of the Hf and Zr that could have eight bonds keep them. That can halve its permittivity.", "In r²SCAN+rVV10 the tetragonal cell would deform if it were wholly free, so its permittivity is only that of a held cell. The other methods weren't tested for that."]}, "run_times": ["one phase's search with PET-MAD, and its r²SCAN+rVV10 relaxations in our DFT code, 6 runs (96 atoms): 224 to 894 s each on 8 vCPUs (AMD EPYC, Intel Xeon).", "r²SCAN+rVV10 relaxations and responses to fields and strains, for 3 phases, in our DFT code (96 atoms): 4,525 s on 16 vCPUs (Intel Xeon).", "the phases relaxed again in r²SCAN, in our DFT code, with steps from PET-MAD (96 atoms): 931 s on 8 vCPUs (Intel Xeon).", "r²SCAN relaxations and responses to fields and strains, for 3 phases, in our DFT code (96 atoms): 2,288 s on 16 vCPUs (Intel Xeon).", "the phases relaxed again in PBEsol, in our DFT code, with steps from PET-MAD (96 atoms): 113 s on 8 vCPUs (AMD EPYC).", "PBEsol relaxations and responses to fields and strains, for 3 phases, in our DFT code (96 atoms): 1,262 s on 16 vCPUs (AMD EPYC).", "the phases relaxed again in LDA, in our DFT code, with steps from PET-MAD (96 atoms): 287 s on 8 vCPUs (Intel Xeon).", "LDA relaxations and responses to fields and strains, for 3 phases, in our DFT code (96 atoms): 1,404 s on 16 vCPUs (Intel Xeon).", "HSE06 relaxations and responses to fields and strains, for 3 phases, in our DFT code (96 atoms): 15,314 s on 16 vCPUs (AMD EPYC)."]}